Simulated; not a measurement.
{"formula": "MgO", "space_group": "Fm-3m", "property": "sound speeds, the Debye temperature, and rough estimates of the thermal conductivity", "method": {"name": "Christoffel's equation for sound, starting from the crystal as relaxed in vdW-DF2", "program": "VASP 6.6.1", "run_in": "vdW-DF2", "by_quantity": ["Debye temperature, longitudinal speed of sound, transverse speed of sound: vdW-DF2, from the elastic constants"], "in_general": "The elastic constants, from strained cells in the ground state's own method, give the speeds and the Debye temperature. Cahill's model gives the conductivity of a glass, and Slack's formula a rough one for the crystal, with no scattering calculated and the anharmonicity guessed from Poisson's ratio. In our test on 51 measured crystals, with r²SCAN's elastic constants, Slack's was typically off by a factor of 2.6, either way. The ground state's own program gives the stresses. Our own scripts fit the elastic constants to them, and apply the published formulas."}, "structure": {"cell": {"a": 4.285}, "sites": [["Mg", "4a", 0, 0, 0], ["O", "4b", 0.5, 0.5, 0.5]], "relaxed_in": "vdW-DF2", "starting_structure": "a measured one from the Crystallography Open Database"}, "values": {"longitudinal_sound_speed_of_a_polycrystal_in_km/s": 9.4, "shear_sound_speed_of_a_polycrystal_in_km/s": 5.82, "Debye_mean_of_the_sound_speeds_in_km/s": 6.37, "highest_sound_speed_in_any_direction_in_km/s": 10.01, "lowest_sound_speed_in_any_direction_in_km/s": 4.89, "acoustic_impedance_of_a_polycrystal_in_MRayl": 32.0, "Debye_temperature_from_the_elastic_constants_in_K": 885, "least_lattice_thermal_conductivity_at_300_K_by_Cahill's_model_in_W/(m_K)": 1.67, "lattice_thermal_conductivity_at_300_K_by_Slack's_formula_in_W/(m_K)": 134.8}, "notes_on_the_results": {"notes": ["Sound, from the elastic constants by VASP's vdW-DF2: in a polycrystal 9.40 km/s lengthwise and 5.82 in shear, from a bulk modulus of 147 GPa, a shear modulus of 115 GPa and a density of 3.40 g/cm³. Its acoustic impedance is 32.0 MRayl.", "The three waves' speeds in km/s are 8.66, 6.54 and 6.54 along a. Over all directions they range from 4.89 to 10.01.", "Debye temperature: 885 K, from a mean speed of 6.37 km/s, which is over the single crystal's directions and weights the slowest waves most.", "Cahill's model gives 1.67 W/(m K) at 300 K for the conductivity that its lattice would have as a glass, which is roughly the least that it could have.", "Slack's formula gives 130 W/(m K) at 300 K, for 2 atoms in the primitive cell and a Grüneisen parameter of 1.24, which is only guessed from Poisson's ratio, 0.19. No scattering of phonons was calculated."]}, "run_times": {"this_calculation": ["The learned potential PET-OMat, finite-difference Hessian to precondition DFT's relaxation, 2 runs (2 atoms): 1 s each on 4 vCPUs (AMD EPYC).", "VASP, vdW-DF2 relaxation in a fixed cell for the elastic constants, 2 runs (2 atoms, 10×10×10 k-mesh, 1 step): 17 to 21 s each on 16 vCPUs.", "Together these used 10 vCPU-minutes."]}}